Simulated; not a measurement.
{"formula": "CaMg3Zn3", "space_group": "P2_1/m", "property": "relaxed structure and formation energy", "method": {"name": "r²SCAN", "program": "dft", "known_error": "On alloys and other crystals with few anions or none in our tests, it missed measured formation enthalpies by 0.05 eV per atom and volumes by 1.5% on average. Its competing phases and elements may have used any of our builds. Put on one zero, their energies agreed within 0.13 meV per atom in nine of ten, but about one magnetic run in fifty ended in another state."}, "notes": ["The hull is built from a list of measured and predicted phases of these elements, in the same method. Most of those were relaxed by a learned potential and then loosely by DFT, which in a few left the potential's cell as it was.", "The states at the Fermi level are averaged over about 0.1 eV.", "A label such as Mg1 counts that element's sites, in the structure's order.", "The formation energy is relative to fcc Ca, hcp Mg and hcp Zn.", "Our list of phases has no other structure of this formula, so none was compared."], "structure": {"cell": {"a": 7.947, "b": 4.34, "c": 8.909, "beta": 102.17}, "sites": [["Ca", "2e", 0.1135, 0.25, 0.3756], ["Mg", "2e", 0.2395, 0.25, 0.7985], ["Mg", "2e", 0.597, 0.25, 0.392], ["Mg", "2e", 0.8986, 0.25, 0.9355], ["Zn", "2e", 0.3186, 0.25, 0.1272], ["Zn", "2e", 0.6149, 0.25, 0.7054], ["Zn", "2e", 0.5864, 0.25, 0.0107]], "relaxed_in": "r²SCAN", "before_relaxation": {"source": "a calculated one from the Alexandria database", "space_group": "P2_1/m", "cell": {"a": 7.442, "b": 4.812, "c": 8.999, "beta": 110.4}, "sites": [["Ca", "2e", 0.123, 0.25, 0.3665], ["Mg", "2e", 0.2445, 0.25, 0.7771], ["Mg", "2e", 0.6313, 0.25, 0.381], ["Mg", "2e", 0.9115, 0.25, 0.9153], ["Zn", "2e", 0.3019, 0.25, 0.1056], ["Zn", "2e", 0.5733, 0.25, 0.6726], ["Zn", "2e", 0.6166, 0.25, 0.039]]}}, "values": {"formation_energy_eV_per_atom": -0.091, "energy_above_hull_meV_per_atom": 90, "cohesive_energy_eV_per_atom": 1.75, "band_gap_eV": 0.0, "states_at_fermi_level_per_eV_per_atom": 0.4, "unenhanced_sommerfeld_coefficient_mJ_per_K2_per_mol_of_atoms": 0.94, "density_g_per_cm3": 3.42, "volume_Å3_per_atom": 21.46, "magnetic_order": "none", "dimensions_of_bonding": 3, "is_polar": false, "nearest_neighbours_Å": {"Zn–Zn": 2.55, "Mg–Zn": 2.7, "Ca–Zn": 3.01}, "neighbours": {"Ca": "3 Zn (1 at 3.01 and 2 at 3.25 Å), 8 Mg at 3.50 to 3.81 Å and 2 Ca at 3.82 Å", "Mg1": "5 Zn at 2.86 to 3.26 Å, 5 Mg (2 at 3.19, 1 at 3.20 and 2 at 3.55 Å) and 3 Ca (2 at 3.63 and 1 at 3.69 Å)", "Mg2": "5 Zn (3 at 2.77, 1 at 2.87 and 1 at 3.38 Å), 4 Mg (2 at 3.19 and 2 at 3.47 Å) and 2 Ca at 3.50 Å", "Mg3": "4 Zn (1 at 2.70, 1 at 2.71 and 2 at 2.76 Å), 5 Mg (2 at 2.80, 1 at 3.20 and 2 at 3.55 Å) and 2 Ca at 3.51 Å [1 more Zn at 3.41 Å]", "Zn1": "5 Zn (1 at 2.56, 2 at 2.62 and 2 at 2.68 Å), 4 Mg (2 at 2.76, 1 at 2.86 and 1 at 2.87 Å) and 1 Ca at 3.01 Å", "Zn2": "3 Zn (2 at 2.62 and 1 at 2.78 Å), 5 Mg (1 at 2.71, 3 at 2.77 and 1 at 3.26 Å) and 2 Ca at 3.25 Å", "Zn3": "6 Zn at 2.55 to 2.78 Å and 5 Mg (4 at 2.70 to 3.00 and 1 at 3.38 Å)"}, "lowest_mixture_of_other_formulas": [{"formula": "CaMgZn5", "space_group": "Pnma", "share_of_atoms": 0.5, "formation_energy_eV_per_atom": -0.263, "structure_is_from": "Alexandria"}, {"formula": "CaMg2Zn", "space_group": "Cmcm", "share_of_atoms": 0.286, "formation_energy_eV_per_atom": -0.175, "structure_is_from": "OQMD"}, {"formula": "Mg", "share_of_atoms": 0.214}], "energy_above_that_mixture_meV_per_atom": 90}, "notes_on_the_results": {"notes": ["DFT reaches this structure both by itself and after a learned potential has taken the relaxation's first steps. No distortion of lower symmetry was looked for, except any that an order of spins or orbitals brings, so the crystal may be unstable against one.", "No lower state came from starting with parallel spins."]}, "run_times": {"relaxation_and_ground_state": ["The learned potential PET-MAD, first guess at the structure, which DFT may not use (14 atoms): 12 s on 4 vCPUs (AMD EPYC).", "r²SCAN single point, 3 runs (14 atoms): from 23 s (100 k-points, light settings) to 50 s (36 k-points, spin-polarised) on 4 vCPUs (Intel Xeon), summing to 1.9 min.", "r²SCAN single point, 3 runs (14 atoms): from 9 s to 24 s (both of those: 100 k-points, spin-polarised, light settings) on 16 vCPUs, summing to 52 s.", "r²SCAN relaxation, 5 runs (14 atoms): from 10 s (48 k-points, 2 steps) to 32 s (320 k-points, 6 steps) on 16 vCPUs (Intel Xeon), summing to 99 s.", "r²SCAN single point with band energies (14 atoms, 150 k-points, bands at 226 k-points): 17 s on 16 vCPUs (Intel Xeon).", "Together these used 53 vCPU-minutes."]}}